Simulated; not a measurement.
{"formula": "Ta3Cu", "space_group": "Cmmm", "property": "Bader charges", "method": {"name": "r²SCAN, with Bader's analysis of the density", "program": "our DFT code", "known_error": "In our tests on over 100 crystals, our DFT code's and VASP's mean charges of an element differed by 0.01 e in the median, and by about 0.3 e at most, in perchlorates, where our DFT code's match a calculation with all the electrons."}, "notes": ["Sites are numbered by element in the order of the structure's list, and are given only where an element's atoms differ by 0.05 e or more.", "A Bader charge is not an oxidation state: in a salt it's usually smaller, and in an alloy it also counts how the atoms share the space.", "Our own script averages the atoms' charges, and gives any maximum of the density on a bond between two like atoms of a non-metal or metalloid to those atoms.", "Electrons between the atoms, as in an electride, count as an atom's unless the density has a maximum there.", "The values leave out spin–orbit coupling."], "values": {"mean_charges_e": {"Ta": 0.22, "Cu": -0.65}, "charges_of_unlike_sites_e": {"Ta1": 0.13, "Ta2": 0.26}, "mean_basin_volumes_Å3": {"Ta": 17.1, "Cu": 14.8}}, "structure": {"cell": {"a": 3.481, "b": 4.321, "c": 8.769}, "sites": [["Ta", "2a", 0, 0, 0], ["Ta", "4l", 0, 0.5, 0.2681], ["Cu", "2d", 0, 0, 0.5]], "relaxed_in": "r²SCAN", "starting_structure": "a calculated one from the Alexandria database"}, "ground_state": {"method": "r²SCAN", "program": "our DFT code", "energy_above_hull_meV_per_atom": 75, "magnetic_order": "none"}, "run_times": {"this_property": ["Our DFT code, r²SCAN single point with Bader charges (4 atoms, 3,200 k-points): 43 s on 4 vCPUs (AMD EPYC)."]}}